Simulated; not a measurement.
{"formula": "V2O5", "space_group": "P2_1/m", "property": "relaxed structure and formation energy", "method": {"name": "r²SCAN+rVV10", "program": "dft", "known_error": "On layered crystals in our tests, it missed measured formation enthalpies by 0.08 eV per atom and volumes by 1.9% on average. Its competing phases and elements may have used one too. Put on one zero, their energies agreed within 0.13 meV per atom in nine of ten, but about one magnetic run in fifty ended in another state."}, "notes": ["The hull is built from a list of measured and predicted phases of these elements, in the same method. Most of those were relaxed by a learned potential and then loosely by DFT, which in a few left the potential's cell as it was.", "In our tests the cohesive energies of 22 transition metals missed by 0.4 eV per atom on average, and a compound carries its elements' errors in proportion.", "A label such as V1 counts that element's sites, in the structure's order.", "The measured crystal that matches it was made under high pressure, and may be only metastable at normal pressure.", "The formation energy is relative to bcc V and O₂ molecules.", "A real form can lie above another if it is made at high pressure or temperature. DFT can also misrank two forms, as r²SCAN puts rutile above anatase, and hcp Co above bcc.", "The gap in r²SCAN+rVV10 is typically 20 to 30% too narrow, by our tests."], "structure": {"cell": {"a": 6.261, "b": 3.537, "c": 7.043, "beta": 90.46}, "sites": [["V", "2e", 0.1953, 0.25, 0.4002], ["V", "2e", 0.742, 0.25, 0.2181], ["O", "2e", 0.0369, 0.25, 0.1983], ["O", "2e", 0.261, 0.25, 0.6958], ["O", "2e", 0.4397, 0.25, 0.3242], ["O", "2e", 0.6765, 0.25, 0.0038], ["O", "2e", 0.8542, 0.25, 0.5325]], "relaxed_in": "r²SCAN+rVV10", "before_relaxation": {"source": "a measured one from the Crystallography Open Database", "space_group": "P2_1/m", "cell": {"a": 6.285, "b": 3.572, "c": 7.114, "beta": 90.07}, "sites": [["V", "2e", 0.1897, 0.25, 0.4002], ["V", "2e", 0.7443, 0.25, 0.2227], ["O", "2e", 0.0424, 0.25, 0.1988], ["O", "2e", 0.2627, 0.25, 0.6992], ["O", "2e", 0.4374, 0.25, 0.3241], ["O", "2e", 0.6752, 0.25, 0.0086], ["O", "2e", 0.8536, 0.25, 0.5307]]}}, "values": {"formation_energy_eV_per_atom": -2.49, "energy_above_hull_meV_per_atom": 16, "cohesive_energy_eV_per_atom": 5.94, "band_gap_eV": 1.8, "gap_is_direct": false, "least_direct_gap_eV": 2.11, "density_g_per_cm3": 3.87, "volume_Å3_per_atom": 11.14, "magnetic_order": "none", "dimensions_of_bonding": 2, "is_polar": false, "nearest_neighbours_Å": {"V–O": 1.56}, "neighbours": {"V1": "6 O (4 at 1.62 to 1.86 and 2 at 2.12 to 2.34 Å) [VO₆ octahedron, uneven bonds, angles 75 to 105°]", "V2": "6 O (1 at 1.56, 4 at 1.85 to 2.04 and 1 at 2.32 Å) [VO₆ octahedron, uneven bonds, angles 72 to 108°]", "O1": "2 V at 1.73 and 1.85 Å (120° apart)", "O2": "3 V (2 at 1.87 and 1 at 2.12 Å, the nearest two 142° apart)", "O3": "2 V at 1.62 and 2.04 Å (178° apart)", "O4": "1 V at 1.56 Å", "O5": "4 V (2 at 1.86, 1 at 2.32 and 1 at 2.34 Å, the nearest two 144° apart)"}, "shortest_distances_of_other_pairs_Å": {"V–V": 3.11}, "lowest_mixture_of_other_formulas": [{"formula": "V3O7", "space_group": "I4/mmm", "share_of_atoms": 0.952, "formation_energy_eV_per_atom": -2.563, "structure_is_from": "the Materials Project"}, {"formula": "O2", "space_group": "C2/m", "share_of_atoms": 0.048, "formation_energy_eV_per_atom": -0.068, "structure_is_from": "the Materials Project"}], "energy_above_that_mixture_meV_per_atom": -46}, "measured": ["Measured at 293 K: a = 6.285 Å, b = 3.572 Å, c = 7.114 Å and β = 90.07° (Filonenko et al., Acta Crystallographica B, 2004; COD 2102582). That crystal was made under high pressure. The relaxed volume is 2.4% smaller. In the measured cell, the relaxed fractional coordinates put every atom within 0.04 Å of its measured place.", "Measured on V2O5 (Pmmn): band gap 2.2 eV (indirect).", "Measured on V2O5 (Pmmn): band gap 2.1 eV.", "Measured on V2O5 (Pmmn): cohesive energy 5.68 eV per atom (atomization enthalpy at 298 K, from measured heats, thermochemical cycle).", "Measured on V2O5 (Pmmn): cohesive energy 5.56 eV per atom.", "Measured on V2O5 (orthorhombic, Pmmn): density 3.35 g/cm³ (theoretical density).", "Measured on V2O5 (rhombic, Pmmn): density 3.357 g/cm³ (291 K).", "Measured on V2O5 (Pmmn): density 3.357 g/cm³.", "Measured on V2O5 (Pmmn): formation enthalpy -1550.6 kJ/mol (298.15 K, combustion calorimetry).", "Measured on V2O5 (Pmmn): formation enthalpy -1551.3 kJ/mol (298 K).", "Measured on V2O5 (Pmmn): formation enthalpy -373 kcal/mol (298 K).", "Measured on V2O5 (Pmmn): smallest direct gap 2.3 eV (powder, diffuse reflectance).", "Measured on V2O5 (Pmmn): volume 12.65 Å³/atom (diffraction).", "Measured on V2O5 (Pmmn): volume 12.91 Å³/atom (diffraction)."], "notes_on_the_results": {"notes": ["DFT reaches this structure both by itself and after a learned potential has taken the relaxation's first steps. No distortion of lower symmetry was looked for, except any that an order of spins or orbitals brings, so the crystal may be unstable against one.", "Through its 6 O, V1 shares edges with 5 V, and corners with 3 V (V–O–V 144 to 178°). Through its 6 O, V2 shares edges with 3 V, and corners with 3 V (V–O–V 142 to 178°).", "The strongest bonds, judged by their lengths, form layers, and the shortest contact between those is O–O at 2.83 Å.", "The crystal lies 16 meV per atom above another structure of this formula, one from our own calculations in space group P4/n. That structure has a formation energy of −2.507 eV per atom and 12.1 Å³ per atom, and is listed with 14 atoms in its primitive cell. On its own mesh of k-points, that structure's gap is 1.6 eV in r²SCAN+rVV10.", "The relaxed crystal is itself among the listed phases, one from the Materials Project, and the Materials Project or the COD lists a sample in its space group.", "No moments survive from a start with parallel spins.", "The band gap is indirect, from a point near k = (0.5, 0.46, −0.5) to the zone-boundary point k = (0, 0, 0.5). The least direct gap lies at a point near k = (0.1, 0, 0.21). Here k is in the reciprocal axes of the conventional cell."]}, "run_times": {"relaxation_and_ground_state": ["The learned potential PET-OMat, first guess at the structure, which DFT may not use (14 atoms): 10 s on 4 vCPUs (AMD EPYC).", "r²SCAN+rVV10 single point, 2 runs (14 atoms, 60 k-points, spin-polarised): 11 to 12 s each on 4 vCPUs.", "r²SCAN+rVV10 relaxation, 5 runs (14 atoms): from 6 s (60 k-points, 2 steps) to 26 s (60 k-points, 11 steps) on 4 vCPUs, summing to 64 s.", "r²SCAN+rVV10 single point with band energies, 4 runs (14 atoms, 60 k-points): from 7 s (bands at 39 k-points) to 15 s (bands at 137 k-points) on 4 vCPUs (Intel Xeon 6975P-C), summing to 42 s.", "Together these used 9.3 vCPU-minutes."]}}